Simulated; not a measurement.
{"formula": "Hf2TaNbC4", "space_group": "P2/m", "property": "relaxed structure and formation energy", "method": {"name": "r²SCAN", "program": "dft", "known_error": "On alloys and other crystals with few anions or none in our tests, it missed measured formation enthalpies by 0.05 eV per atom and volumes by 1.5% on average. Its competing phases and elements may have used any of our builds. Put on one zero, their energies agreed within 0.13 meV per atom in nine of ten, but about one magnetic run in fifty ended in another state."}, "notes": ["A learned potential took the relaxation's first steps, and DFT finished it. No distortion of lower symmetry was looked for, except any that an order of spins or orbitals brings, so the crystal may be unstable against one.", "The values with spin–orbit coupling rest on a further run, with no atom moved. All the others leave it out.", "The hull is built from a list of measured and predicted phases of these elements, in the same method. Most of those were relaxed by a learned potential and then loosely by DFT, which in a few left the potential's cell as it was.", "In our tests the cohesive energies of 22 transition metals missed by 0.4 eV per atom on average, and a compound carries its elements' errors in proportion.", "The states at the Fermi level are averaged over about 0.1 eV.", "A label such as Hf1 counts that element's sites, in the structure's order.", "Our list of phases has no other structure of this formula, so none was compared."], "values": {"formation_energy_eV_per_atom": -0.906, "energy_above_hull_meV_per_atom": 0, "cohesive_energy_eV_per_atom": 8.1, "band_gap_eV": 0.0, "states_at_fermi_level_per_eV_per_atom": 0.3, "unenhanced_sommerfeld_coefficient_mJ_per_K2_per_mol_of_atoms": 0.71, "density_g_per_cm3": 11.97, "volume_Å3_per_atom": 11.77, "magnetic_order": "none", "formation_energy_with_spin_orbit_eV_per_atom": -0.904, "band_gap_with_spin_orbit_eV": 0.0, "states_at_fermi_level_with_spin_orbit_per_eV_per_atom": 0.3, "dimensions_of_bonding": 3, "is_polar": false, "nearest_neighbours_Å": {"Ta–C": 2.24, "Nb–C": 2.25, "Hf–C": 2.29}, "neighbours": {"Hf1": "6 C (4 at 2.29 and 2 at 2.30 Å), 6 Hf at 3.21 Å, 2 Nb at 3.22 Å and 4 Ta at 3.22 Å [HfC₆ octahedron]", "Hf2": "6 C (4 at 2.30 and 2 at 2.31 Å), 6 Hf at 3.21 Å, 2 Ta at 3.22 Å and 4 Nb at 3.22 Å [HfC₆ octahedron]", "Ta": "6 C (4 at 2.24 and 2 at 2.25 Å), 2 Ta at 3.21 Å, 4 Nb at 3.21 Å and 6 Hf at 3.22 Å [TaC₆ octahedron]", "Nb": "6 C (4 at 2.25 and 2 at 2.26 Å), 2 Nb at 3.21 Å, 4 Ta at 3.21 Å and 6 Hf at 3.22 Å [NbC₆ octahedron]", "C1": "2 Ta at 2.24 Å, 1 Nb at 2.26 Å and 3 Hf at 2.30 Å", "C2": "1 Ta at 2.25 Å, 2 Nb at 2.25 Å and 3 Hf (2 at 2.29 and 1 at 2.31 Å)"}, "lowest_mixture_of_other_formulas": [{"formula": "HfNbC2", "space_group": "R-3m", "share_of_atoms": 0.5, "formation_energy_eV_per_atom": -0.88, "structure_is_from": "the Materials Project"}, {"formula": "HfTaC2", "space_group": "R-3m", "share_of_atoms": 0.5, "formation_energy_eV_per_atom": -0.931, "structure_is_from": "the Materials Project"}], "energy_above_that_mixture_meV_per_atom": -1}, "structure": {"cell": {"a": 5.567, "b": 3.213, "c": 5.582, "beta": 109.46}, "sites": [["Hf", "1a", 0, 0, 0], ["Hf", "1e", 0.5, 0.5, 0], ["Ta", "1f", 0, 0.5, 0.5], ["Nb", "1g", 0.5, 0, 0.5], ["C", "2m", 0.2454, 0, 0.7412], ["C", "2n", 0.2511, 0.5, 0.2579]], "relaxed_in": "r²SCAN", "before_relaxation": {"source": "a calculated one from the Alexandria database", "space_group": "P2/m", "cell": {"a": 5.592, "b": 3.216, "c": 5.609, "beta": 109.44}, "sites": [["Hf", "1a", 0, 0, 0], ["Hf", "1e", 0.5, 0.5, 0], ["Ta", "1f", 0, 0.5, 0.5], ["Nb", "1g", 0.5, 0, 0.5], ["C", "2m", 0.245, 0, 0.7421], ["C", "2n", 0.2506, 0.5, 0.2567]]}}, "notes_on_the_results": {"notes": ["Through its 6 C, Hf1 shares edges with 6 Hf, 4 Ta and 2 Nb, and corners with 6 Nb. Through its 6 C, Hf2 shares edges with 6 Hf, 2 Ta and 4 Nb, and corners with 6 Ta. Through its 6 C, Ta shares edges with 6 Hf, 2 Ta and 4 Nb, and corners with 6 Hf. Through its 6 C, Nb shares edges with 6 Hf, 4 Ta and 2 Nb, and corners with 6 Hf.", "The formation energy is relative to hcp Hf, bcc Ta, bcc Nb and graphite.", "No lower state came from starting with parallel or opposed spins."]}, "run_times": {"relaxation_and_ground_state": ["The learned potential PET-MAD, first guess at the structure, which DFT may not use (8 atoms): 12 s on 4 vCPUs (AMD EPYC).", "r²SCAN single point, 9 runs (8 atoms): from 11 s (392 k-points, light settings) to 19 s (336 k-points, spin-polarised, light settings) on 4 vCPUs (AMD EPYC), summing to 2.2 min.", "r²SCAN single point, 6 runs: from 10 s (8 atoms, 972 k-points) to 15 s (16 atoms, 189 k-points, spin-polarised, light settings) on 16 vCPUs (AMD EPYC), summing to 79 s.", "r²SCAN relaxation, 2 runs (8 atoms): 10 s (384 k-points, 5 steps) and 15 s (972 k-points, 4 steps) on 16 vCPUs (AMD EPYC).", "r²SCAN single point with band energies (8 atoms, 432 k-points, bands at 562 k-points): 10 s on 16 vCPUs (AMD EPYC).", "r²SCAN single point with density of states (8 atoms, 250 k-points, 2,000-point k-mesh for the density of states): 9 s on 16 vCPUs (AMD EPYC).", "r²SCAN+SOC single point with density of states (8 atoms, 250 k-points, 2,000-point k-mesh for the density of states): 32 s on 16 vCPUs (AMD EPYC).", "Together these used 51 vCPU-minutes."]}}